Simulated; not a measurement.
{"series": "on several surfaces: first SnCl₄ binds at X–H and loses Cl as HCl; and in this step the grafted group loses Cl as HCl to another X–H", "what_changes": "the surface", "about": "These values are gathered from the members' own records, and the series may have further members that aren't given here. A pair of members is compared in the methods that have both. The methods disagree on it if two put it in opposite orders, each by more than any stated margin, and it's otherwise too close to tell if one is within that margin. Signs are counted likewise. A percentage is null where the mean size is within the margin. Agreement between methods doesn't show that they're right.", "quantities": [{"quantity": "the barrier from the lowest earlier minimum on the surface to the saddle, in eV", "methods_and_checks": [{"for": ["amorphous SiO₂ with 4.1 OH per nm²"], "about": "Plane-wave PAW DFT on slabs in the DFT code, with no zero-point terms. A learned potential proposed the structures, r²SCAN+rVV10 converged them, and any other method is a single point on those. This sort of step missed our check against measurements. Against 4 measured apparent activation energies, of silanes with silica's OH and of water with Al–CH₃, with zero-point terms added, r²SCAN+rVV10 was off by 0.27 eV on average (31% of their mean size), and too low in 2. On the same structures the error was 0.26 eV (30%) in HSE06-D3(BJ), 0.28 eV (33%) in rev-vdW-DF2, 0.48 eV (56%) in RPBE. Of 5 differences over 0.3 eV between those cases, r²SCAN+rVV10 had the right sign in 3, and was off by 0.45 eV (55%) on average. One reference was measured in supercritical CO₂, and one is our slope through two measured rates. No barrier of a metal precursor, or on a nitride, was checked. As a rough test of energies, one molecule's ligand exchanges in r²SCAN+rVV10 released this share of a whole cycle's measured heat, which includes the film's condensation: 72% for Al₂O₃. RPBE has no dispersion term, so can put a state that dispersion binds, as it does a large adsorbed molecule, far too high. The methods' agreement is therefore also counted without it. A value “on a cluster” is a hybrid's on the slab, corrected to the named method on a cluster that is cut from it, and so isn't independent of that hybrid's."}, {"for": ["hydroxylated rutile SnO₂(110), with 4.7 terminal OH and 4.7 bridging OH per nm²"], "about": "Plane-wave PAW DFT on slabs in the DFT code, with no zero-point terms. A learned potential proposed the structures, r²SCAN+rVV10 converged them, and any other method is a single point on those. This sort of step missed our check against measurements. Against 4 measured apparent activation energies, of silanes with silica's OH and of water with Al–CH₃, with zero-point terms added, r²SCAN+rVV10 was off by 0.27 eV on average (31% of their mean size), and too low in 2. On the same structures the error was 0.26 eV (30%) in HSE06-D3(BJ), 0.28 eV (33%) in rev-vdW-DF2, 0.48 eV (56%) in RPBE. Of 5 differences over 0.3 eV between those cases, r²SCAN+rVV10 had the right sign in 3, and was off by 0.45 eV (55%) on average. One reference was measured in supercritical CO₂, and one is our slope through two measured rates. No barrier of a metal precursor, or on a nitride, was checked. As a rough test of energies, one molecule's ligand exchanges in r²SCAN+rVV10 released this share of a whole cycle's measured heat, which includes the film's condensation: 72% for Al₂O₃. RPBE has no dispersion term, so can put a state that dispersion binds, as it does a large adsorbed molecule, far too high. The methods' agreement is therefore also counted without it."}], "members": [{"member": "amorphous SiO₂ with 4.1 OH per nm²", "note": "Its first exchange was kept to paired silanols, and so may be at another site than that exchange's own record has. It lies at whichever site of one amorphous patch its own search chose, so a difference from another member can be that of their sites.", "r²SCAN+rVV10": 0.91, "CCSD(T) on a cluster": 1.01, "HSE06-D3(BJ)": 0.89, "rev-vdW-DF2": 0.83, "RPBE": 0.93, "ωB97M-V": 1.04}, {"member": "hydroxylated rutile SnO₂(110), with 4.7 terminal OH and 4.7 bridging OH per nm²", "r²SCAN+rVV10": 1.01, "HSE06-D3(BJ)": 1.06, "rev-vdW-DF2": 0.88, "RPBE": 0.95, "ωB97M-V": 1.14}], "agreement": {"margin": 0.03, "all methods but CCSD(T) on a cluster and RPBE": {"on_each_member's_sign": {"agree": 2, "disagree": 0}, "on_each_pair's_order": {"agree": 1, "disagree": 0}}, "all methods": {"on_each_member's_sign": {"agree": 2, "disagree": 0}, "on_each_pair's_order": {"agree": 0, "disagree": 0, "too_close_to_tell": 1}}, "HSE06-D3(BJ) against r²SCAN+rVV10": {"on_each_member's_sign": {"agree": 2, "disagree": 0}, "on_each_pair's_order": {"agree": 1, "disagree": 0}, "mean_difference": 0.015, "mean_absolute_difference_as_percent_of_the_mean_size": 3.6, "mean_absolute_difference_in_changes_between_members_as_percent_of_their_mean_size": 70.0}, "rev-vdW-DF2 against r²SCAN+rVV10": {"on_each_member's_sign": {"agree": 2, "disagree": 0}, "on_each_pair's_order": {"agree": 1, "disagree": 0}, "mean_difference": -0.105, "mean_absolute_difference_as_percent_of_the_mean_size": 10.9, "mean_absolute_difference_in_changes_between_members_as_percent_of_their_mean_size": 50.0}, "ωB97M-V against r²SCAN+rVV10": {"on_each_member's_sign": {"agree": 2, "disagree": 0}, "on_each_pair's_order": {"agree": 1, "disagree": 0}, "mean_difference": 0.13, "mean_absolute_difference_as_percent_of_the_mean_size": 13.5, "mean_absolute_difference_in_changes_between_members_as_percent_of_their_mean_size": 0.0}, "RPBE against r²SCAN+rVV10": {"on_each_member's_sign": {"agree": 2, "disagree": 0}, "on_each_pair's_order": {"agree": 0, "disagree": 0, "too_close_to_tell": 1}, "mean_difference": -0.02, "mean_absolute_difference_as_percent_of_the_mean_size": 4.2, "mean_absolute_difference_in_changes_between_members_as_percent_of_their_mean_size": 80.0}}}, {"quantity": "the largest rise on the whole way from the reactants to the products, any desorption included, in eV", "methods_and_checks": [{"for": ["amorphous SiO₂ with 4.1 OH per nm²"], "about": "Plane-wave PAW DFT on slabs in the DFT code, with no zero-point terms. A learned potential proposed the structures, r²SCAN+rVV10 converged them, and any other method is a single point on those. This sort of step missed our check against measurements. Against 4 measured apparent activation energies, of silanes with silica's OH and of water with Al–CH₃, with zero-point terms added, r²SCAN+rVV10 was off by 0.27 eV on average (31% of their mean size), and too low in 2. On the same structures the error was 0.26 eV (30%) in HSE06-D3(BJ), 0.28 eV (33%) in rev-vdW-DF2, 0.48 eV (56%) in RPBE. Of 5 differences over 0.3 eV between those cases, r²SCAN+rVV10 had the right sign in 3, and was off by 0.45 eV (55%) on average. One reference was measured in supercritical CO₂, and one is our slope through two measured rates. No barrier of a metal precursor, or on a nitride, was checked. As a rough test of energies, one molecule's ligand exchanges in r²SCAN+rVV10 released this share of a whole cycle's measured heat, which includes the film's condensation: 72% for Al₂O₃. RPBE has no dispersion term, so can put a state that dispersion binds, as it does a large adsorbed molecule, far too high. The methods' agreement is therefore also counted without it. A value “on a cluster” is a hybrid's on the slab, corrected to the named method on a cluster that is cut from it, and so isn't independent of that hybrid's."}, {"for": ["hydroxylated rutile SnO₂(110), with 4.7 terminal OH and 4.7 bridging OH per nm²"], "about": "Plane-wave PAW DFT on slabs in the DFT code, with no zero-point terms. A learned potential proposed the structures, r²SCAN+rVV10 converged them, and any other method is a single point on those. This sort of step missed our check against measurements. Against 4 measured apparent activation energies, of silanes with silica's OH and of water with Al–CH₃, with zero-point terms added, r²SCAN+rVV10 was off by 0.27 eV on average (31% of their mean size), and too low in 2. On the same structures the error was 0.26 eV (30%) in HSE06-D3(BJ), 0.28 eV (33%) in rev-vdW-DF2, 0.48 eV (56%) in RPBE. Of 5 differences over 0.3 eV between those cases, r²SCAN+rVV10 had the right sign in 3, and was off by 0.45 eV (55%) on average. One reference was measured in supercritical CO₂, and one is our slope through two measured rates. No barrier of a metal precursor, or on a nitride, was checked. As a rough test of energies, one molecule's ligand exchanges in r²SCAN+rVV10 released this share of a whole cycle's measured heat, which includes the film's condensation: 72% for Al₂O₃. RPBE has no dispersion term, so can put a state that dispersion binds, as it does a large adsorbed molecule, far too high. The methods' agreement is therefore also counted without it."}], "members": [{"member": "amorphous SiO₂ with 4.1 OH per nm²", "note": "Its first exchange was kept to paired silanols, and so may be at another site than that exchange's own record has. It lies at whichever site of one amorphous patch its own search chose, so a difference from another member can be that of their sites.", "r²SCAN+rVV10": 0.98, "CCSD(T) on a cluster": 1.01, "HSE06-D3(BJ)": 0.89, "rev-vdW-DF2": 0.83, "RPBE": 0.93, "ωB97M-V": 1.04}, {"member": "hydroxylated rutile SnO₂(110), with 4.7 terminal OH and 4.7 bridging OH per nm²", "r²SCAN+rVV10": 1.31, "HSE06-D3(BJ)": 1.32, "rev-vdW-DF2": 1.12, "RPBE": 0.95, "ωB97M-V": 1.31}], "agreement": {"margin": 0.03, "all methods but CCSD(T) on a cluster and RPBE": {"on_each_member's_sign": {"agree": 2, "disagree": 0}, "on_each_pair's_order": {"agree": 1, "disagree": 0}}, "all methods": {"on_each_member's_sign": {"agree": 2, "disagree": 0}, "on_each_pair's_order": {"agree": 0, "disagree": 0, "too_close_to_tell": 1}}, "HSE06-D3(BJ) against r²SCAN+rVV10": {"on_each_member's_sign": {"agree": 2, "disagree": 0}, "on_each_pair's_order": {"agree": 1, "disagree": 0}, "mean_difference": -0.04, "mean_absolute_difference_as_percent_of_the_mean_size": 4.4, "mean_absolute_difference_in_changes_between_members_as_percent_of_their_mean_size": 30.3}, "rev-vdW-DF2 against r²SCAN+rVV10": {"on_each_member's_sign": {"agree": 2, "disagree": 0}, "on_each_pair's_order": {"agree": 1, "disagree": 0}, "mean_difference": -0.17, "mean_absolute_difference_as_percent_of_the_mean_size": 14.8, "mean_absolute_difference_in_changes_between_members_as_percent_of_their_mean_size": 12.1}, "ωB97M-V against r²SCAN+rVV10": {"on_each_member's_sign": {"agree": 2, "disagree": 0}, "on_each_pair's_order": {"agree": 1, "disagree": 0}, "mean_difference": 0.03, "mean_absolute_difference_as_percent_of_the_mean_size": 2.6, "mean_absolute_difference_in_changes_between_members_as_percent_of_their_mean_size": 18.2}, "RPBE against r²SCAN+rVV10": {"on_each_member's_sign": {"agree": 2, "disagree": 0}, "on_each_pair's_order": {"agree": 0, "disagree": 0, "too_close_to_tell": 1}, "mean_difference": -0.205, "mean_absolute_difference_as_percent_of_the_mean_size": 17.9, "mean_absolute_difference_in_changes_between_members_as_percent_of_their_mean_size": 93.9}}}, {"quantity": "the reaction energy, in eV", "methods_and_checks": [{"for": ["amorphous SiO₂ with 4.1 OH per nm²"], "about": "Plane-wave PAW DFT on slabs in the DFT code, with no zero-point terms. A learned potential proposed the structures, r²SCAN+rVV10 converged them, and any other method is a single point on those. This sort of step missed our check against measurements. Against 4 measured apparent activation energies, of silanes with silica's OH and of water with Al–CH₃, with zero-point terms added, r²SCAN+rVV10 was off by 0.27 eV on average (31% of their mean size), and too low in 2. On the same structures the error was 0.26 eV (30%) in HSE06-D3(BJ), 0.28 eV (33%) in rev-vdW-DF2, 0.48 eV (56%) in RPBE. Of 5 differences over 0.3 eV between those cases, r²SCAN+rVV10 had the right sign in 3, and was off by 0.45 eV (55%) on average. One reference was measured in supercritical CO₂, and one is our slope through two measured rates. No barrier of a metal precursor, or on a nitride, was checked. As a rough test of energies, one molecule's ligand exchanges in r²SCAN+rVV10 released this share of a whole cycle's measured heat, which includes the film's condensation: 72% for Al₂O₃. RPBE has no dispersion term, so can put a state that dispersion binds, as it does a large adsorbed molecule, far too high. The methods' agreement is therefore also counted without it. A value “on a cluster” is a hybrid's on the slab, corrected to the named method on a cluster that is cut from it, and so isn't independent of that hybrid's."}, {"for": ["hydroxylated rutile SnO₂(110), with 4.7 terminal OH and 4.7 bridging OH per nm²"], "about": "Plane-wave PAW DFT on slabs in the DFT code, with no zero-point terms. A learned potential proposed the structures, r²SCAN+rVV10 converged them, and any other method is a single point on those. This sort of step missed our check against measurements. Against 4 measured apparent activation energies, of silanes with silica's OH and of water with Al–CH₃, with zero-point terms added, r²SCAN+rVV10 was off by 0.27 eV on average (31% of their mean size), and too low in 2. On the same structures the error was 0.26 eV (30%) in HSE06-D3(BJ), 0.28 eV (33%) in rev-vdW-DF2, 0.48 eV (56%) in RPBE. Of 5 differences over 0.3 eV between those cases, r²SCAN+rVV10 had the right sign in 3, and was off by 0.45 eV (55%) on average. One reference was measured in supercritical CO₂, and one is our slope through two measured rates. No barrier of a metal precursor, or on a nitride, was checked. As a rough test of energies, one molecule's ligand exchanges in r²SCAN+rVV10 released this share of a whole cycle's measured heat, which includes the film's condensation: 72% for Al₂O₃. RPBE has no dispersion term, so can put a state that dispersion binds, as it does a large adsorbed molecule, far too high. The methods' agreement is therefore also counted without it."}], "members": [{"member": "amorphous SiO₂ with 4.1 OH per nm²", "note": "Its first exchange was kept to paired silanols, and so may be at another site than that exchange's own record has. It lies at whichever site of one amorphous patch its own search chose, so a difference from another member can be that of their sites.", "r²SCAN+rVV10": 0.98, "CCSD(T) on a cluster": 0.82, "HSE06-D3(BJ)": 0.88, "rev-vdW-DF2": 0.82, "RPBE": 0.55, "ωB97M-V": 0.93}, {"member": "hydroxylated rutile SnO₂(110), with 4.7 terminal OH and 4.7 bridging OH per nm²", "r²SCAN+rVV10": 1.31, "HSE06-D3(BJ)": 1.32, "rev-vdW-DF2": 1.12, "RPBE": 0.8, "ωB97M-V": 1.31}], "agreement": {"margin": 0.03, "all methods but CCSD(T) on a cluster and RPBE": {"on_each_member's_sign": {"agree": 2, "disagree": 0}, "on_each_pair's_order": {"agree": 1, "disagree": 0}}, "all methods": {"on_each_member's_sign": {"agree": 2, "disagree": 0}, "on_each_pair's_order": {"agree": 1, "disagree": 0}}, "HSE06-D3(BJ) against r²SCAN+rVV10": {"on_each_member's_sign": {"agree": 2, "disagree": 0}, "on_each_pair's_order": {"agree": 1, "disagree": 0}, "mean_difference": -0.045, "mean_absolute_difference_as_percent_of_the_mean_size": 4.8, "mean_absolute_difference_in_changes_between_members_as_percent_of_their_mean_size": 33.3}, "rev-vdW-DF2 against r²SCAN+rVV10": {"on_each_member's_sign": {"agree": 2, "disagree": 0}, "on_each_pair's_order": {"agree": 1, "disagree": 0}, "mean_difference": -0.175, "mean_absolute_difference_as_percent_of_the_mean_size": 15.3, "mean_absolute_difference_in_changes_between_members_as_percent_of_their_mean_size": 9.1}, "ωB97M-V against r²SCAN+rVV10": {"on_each_member's_sign": {"agree": 2, "disagree": 0}, "on_each_pair's_order": {"agree": 1, "disagree": 0}, "mean_difference": -0.025, "mean_absolute_difference_as_percent_of_the_mean_size": 2.2, "mean_absolute_difference_in_changes_between_members_as_percent_of_their_mean_size": 15.2}, "RPBE against r²SCAN+rVV10": {"on_each_member's_sign": {"agree": 2, "disagree": 0}, "on_each_pair's_order": {"agree": 1, "disagree": 0}, "mean_difference": -0.47, "mean_absolute_difference_as_percent_of_the_mean_size": 41.0, "mean_absolute_difference_in_changes_between_members_as_percent_of_their_mean_size": 24.2}}}]}